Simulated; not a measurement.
{"formula": "La3ZnIn2", "space_group": "P4/mmm", "property": "Bader charges", "method": {"name": "r²SCAN, with Bader's analysis of the density", "program": "our DFT code", "known_error": "In our tests on over 100 crystals, our DFT code's and VASP's mean charges of an element differed by 0.01 e in the median, and by about 0.3 e at most, in perchlorates, where our DFT code's match a calculation with all the electrons."}, "notes": ["A Bader charge is not an oxidation state: in a salt it's usually smaller, and in an alloy it also counts how the atoms share the space.", "Our own script averages the atoms' charges, and gives any maximum of the density on a bond between two like atoms of a non-metal or metalloid to those atoms.", "Electrons between the atoms, as in an electride, count as an atom's unless the density has a maximum there."], "values": {"mean_charges_e": {"La": 1.17, "Zn": -1.14, "In": -1.19}, "mean_basin_volumes_Å3": {"La": 26.1, "Zn": 27.2, "In": 35.6}}, "structure": {"cell": {"a": 3.829, "c": 12.054}, "sites": [["La", "1a", 0, 0, 0], ["La", "2g", 0, 0, 0.3513], ["Zn", "1d", 0.5, 0.5, 0.5], ["In", "2h", 0.5, 0.5, 0.1774]], "relaxed_in": "r²SCAN", "starting_structure": "a calculated one from the Alexandria database"}, "ground_state": {"method": "r²SCAN", "program": "our DFT code", "energy_above_hull_meV_per_atom": 16, "magnetic_order": "none"}, "run_times": {"this_property": ["Our DFT code, r²SCAN single point with Bader charges (6 atoms, 486 k-points): 19 s on 4 vCPUs (AMD EPYC)."]}}